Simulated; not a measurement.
{"formula": "Gd2Mn2O7", "space_group": "Fd-3m", "property": "Bader charges", "method": {"name": "r²SCAN+U (U = 1.7 eV on Mn), with Bader's analysis of the density", "program": "our DFT code", "known_error": "In our tests on over 100 crystals, our DFT code's and VASP's mean charges of an element differed by 0.01 e in the median, and by about 0.3 e at most, in perchlorates, where our DFT code's match a calculation with all the electrons."}, "notes": ["Sites are numbered by element in the order of the structure's list, and are given only where an element's atoms differ by 0.05 e or more.", "A Bader charge is not an oxidation state: in a salt it's usually smaller, and in an alloy it also counts how the atoms share the space.", "Our own script averages the atoms' charges, and gives any maximum of the density on a bond between two like atoms of a non-metal or metalloid to those atoms.", "The remaining notes are on the crystal's structure and ground state.", "In our tests on oxides, the gap in r²SCAN with a U missed measured ones by 0.5 eV on average, and was about as often too wide as too narrow.", "r²SCAN+U can choose the wrong magnetic order, or give one to a crystal that really has none."], "caution": "The crystal's structure or ground state is in some doubt; see the notes after the results.", "values": {"mean_charges_e": {"Gd": 2.17, "Mn": 2.03, "O": -1.2}, "charges_of_unlike_sites_e": {"O1": -1.36, "O2": -1.17}, "mean_basin_volumes_Å3": {"Gd": 13.7, "Mn": 6.9, "O": 12.0}}, "structure": {"origin_choice": 2, "cell": {"a": 10.007}, "sites": [["Gd", "16c", 0, 0, 0], ["Mn", "16d", 0.5, 0.5, 0.5], ["O", "8a", 0.125, 0.125, 0.125], ["O", "48f", 0.4236, 0.125, 0.125]], "relaxed_in": "r²SCAN+U (U = 1.7 eV on Mn)", "starting_structure": "a guess, made by putting other elements into another crystal's structure, and relaxing or resizing it with learned potentials"}, "ground_state": {"method": "r²SCAN+U", "program": "our DFT code", "energy_above_hull_meV_per_atom": 0, "magnetic_order": "ferromagnetic"}, "notes_on_the_results": {"notes": ["The remaining notes are on the crystal's structure and ground state.", "The gap depends on the magnetic order: on the k-points of the final runs in r²SCAN+U, an order with opposed spins at +6.5 meV per Gd or Mn atom has a gap about 0.4 eV wider than the given order's."]}, "run_times": {"this_property": ["Our DFT code, r²SCAN+U single point with Bader charges (22 atoms, 6×6×6 k-mesh, spin-polarised): 1.9 min on 4 vCPUs (Intel Xeon)."]}}